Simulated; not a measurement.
{"step": "CH3C(C)CHC(CH3)CHO* + O* → CH3C(C)CC(CH3)CHO* + OH*", "face": "Ru(10-11)", "about": "Part of a network of reactions for the thermal atomic layer deposition of Ru on itself. The slab was cut from the crystal at rev-vdW-DF2's lattice (a = 2.711, c = 4.276 Å), and is 6.5 Å thick, with its lowest 50% of atoms held. In rev-vdW-DF2 its surface energy is 10% above that of the lowest face that was tried, (0001). In rev-vdW-DF2's tests of this slab with Cl, CO and an adatom, a finer k-mesh than the energies' moved an energy of adsorption by up to 0.02 eV (1.0%), a wider cell (where the site was the same) by 0.008 eV (0.4%), and more held layers by 0.09 eV (4.8%), where the percentages are of those energies' mean size.", "method": "Plane-wave PAW DFT in our DFT code. rev-vdW-DF2 made the structures and vibrations, from starts that learned potentials proposed, and r²SCAN+rVV10, optB88-vdW and RPBE are single points on those structures. optB88-vdW is close kin to rev-vdW-DF2, so their agreement shows little, and RPBE has no dispersion, so it binds large fragments too weakly. A star marks what is adsorbed. Each fragment is alone in its cell on a clean face, where a film that grows is crowded and rough. Energies are electronic, with no zero-point energy unless they say so. The slab is Ru56, with its lowest 28 atoms held, in a cell of 0.93 nm² by 25 Å, with a dipole correction. Its k-mesh is 2×2 shifted for structures and 3×3 for energies, which are extrapolated from a Gaussian smearing of 0.2 eV. Each energy had a search for lower electronic states. rev-vdW-DF2's also tested for a magnet, and the other methods have spin only where it found one. Wavenumbers are with the slab held still, so by the reduced mass the stretch of a bond to one of its atoms is too low, by up to about half where that atom is much the lighter. Reactants and products are each at their lowest found, and apart, from runs that aren't among those timed here. Atoms count as bonded within 1.22 times the sum of their covalent radii plus 0.1 Å, and hollows of different stacking aren't told apart.", "search": "The learned potential PET-MAD began 18 scans and 40 guesses with the bonds half made, and refined the lowest, which it also tried at 24 other places. Another learned potential climbed from 32 copies of the lowest tops. DFT tried 4 of the lowest paths, and a lower one may exist. Moves between sites and conformers are taken to be faster than the step. One calculator jumped between all these structures, which is the likely cause of any warning on its trajectory's energy.", "known_errors": ["Against 15 barriers of small molecules on Ru, Rh, Ir and NiAl, derived from measurements (three are those of functionals that match molecular beams, one of them RPBE), the mean absolute error was 0.41 eV (46% of the mean size) in rev-vdW-DF2, 0.50 (55%) in r²SCAN+rVV10, 0.35 (39%) in optB88-vdW and 0.16 (18%) in RPBE. On average rev-vdW-DF2 put the 7 from the gas 0.56 eV (77%) too low, the 5 splittings on the surface 0.29 eV (31%) too low and the 3 recombinations 0.28 eV (22%) too high. In rev-vdW-DF2, 29 differences between them of over 0.2 eV (0.87 on average) were 58% off, and 86% had the right sign. So rev-vdW-DF2 missed our pass mark (0.2 eV and 25%, with differences under 50% off and 85% right in sign). RPBE met it. Trends between faces are barely tested. No measured case had a halogen, a precursor or a large ligand, or was on Mo or a silicide.", "A random 162 steps were searched again on PET-MAD alone, about three times as hard and from another seed. In rev-vdW-DF2 its top was over 0.1 eV lower (about 14% of a typical barrier) in 24, and that much higher in 11. Only 10 of the lower ones were converged saddles that lead to the products, and those were at most 0.5 eV lower.", "As a test of the program alone, VASP made r²SCAN+rVV10 single points on the same structures for 1099 steps of smaller fragments without spin. Its barriers differed from our DFT code's by a mean 0.004 eV (0.6% of their mean size), and by at most 0.03."], "outcome": "The top is a saddle that was converged on DFT's forces, with a negative curvature along its mode. DFT relaxations from its two sides gave the structures before and after it. Those could stop at 0.05 eV/Å, so either may be a shelf and no true minimum.", "top_above_the_reactants_eV": {"rev-vdW-DF2": 1.88, "r²SCAN+rVV10": 2.06, "optB88-vdW": 1.82, "RPBE": 1.74, "range": "0.32 eV, 17% of their mean size (0.24 eV without RPBE)"}, "reaction_energy_eV": {"rev-vdW-DF2": 0.32, "r²SCAN+rVV10": 0.25, "optB88-vdW": 0.44, "RPBE": 0.38, "range": "0.19 eV, 55% of their mean size (0.19 eV without RPBE)", "signs": "agree"}, "rates": {"about": "By transition-state theory, at kT/h over the highest in free energy of the top and the two sides, with no tunnelling, diffusion or count of equivalent paths. Where two fragments meet, a constant is per site, and is to be multiplied by both coverages. The adsorbate's atoms vibrate harmonically on a rigid slab, with imaginary modes and those under 50 cm⁻¹ raised to that, which understates the entropy of what is loosely bound.", "°C": [200, 300, 400], "forward": {"rev-vdW-DF2_zero_point_change_to_the_top_eV": -0.15, "rev-vdW-DF2_prefactor_over_the_top_at_300_°C_per_s": "9.9e+13", "log10_rate_constant_per_s": {"rev-vdW-DF2": [-4.6, -1.2, 1.1], "r²SCAN+rVV10": [-6.5, -2.8, -0.2], "optB88-vdW": [-4.0, -0.7, 1.5], "RPBE": [-3.1, 0.0, 2.1], "range": [3.4, 2.8, 2.3], "range_without_RPBE": [2.5, 2.1, 1.7]}}, "backward": {"rev-vdW-DF2_zero_point_change_to_the_top_eV": -0.09, "rev-vdW-DF2_prefactor_over_the_top_at_300_°C_per_s": "2.8e+13", "log10_rate_constant_per_s": {"rev-vdW-DF2": [-2.2, 0.6, 2.5], "r²SCAN+rVV10": [-4.8, -1.6, 0.6], "optB88-vdW": [-0.3, 2.1, 3.8], "RPBE": [-0.1, 2.3, 4.0], "range": [4.7, 3.9, 3.4], "range_without_RPBE": [4.5, 3.7, 3.2]}}}, "in_rev-vdW-DF2": {"apart": {"CH3C(C)CHC(CH3)CHO*": "C to 4 Ru; C to 1 Ru (×3); C to 2 Ru; O to 2 Ru", "O*": "O to 3 Ru", "CH3C(C)CC(CH3)CHO*": "C to 4 Ru; C to 1 Ru (×2); C to 3 Ru; C to 2 Ru; H to 1 Ru; O to 2 Ru", "OH*": "O to 3 Ru"}, "along_the_path": {"before": {"eV_against_the_top_on_the_structures_mesh": -1.17, "parting_C7–H8_Å": 1.1, "forming_H8–O17_Å": 2.86, "bonded": "C to 4 Ru; C to 1 Ru (×4); O to 1 Ru; O to 3 Ru"}, "top": {"eV_against_the_top_on_the_structures_mesh": 0.0, "parting_C7–H8_Å": 1.45, "forming_H8–O17_Å": 1.18, "bonded": "C to 4 Ru; C to 1 Ru (×4); O to 1 Ru; O to 2 Ru"}, "after": {"eV_against_the_top_on_the_structures_mesh": -1.0, "parting_C7–H8_Å": 3.21, "forming_H8–O17_Å": 0.98, "bonded": "C to 4 Ru; C to 1 Ru (×3); C to 2 Ru; O to 2 Ru (×2)"}}, "at_the_top": {"bonds_to_the_slab_Å": {"C1–Ru(s)": [2.09, 2.13, 2.19, 2.23], "C2–Ru(s)": [2.53], "C7–Ru(s)": [2.11], "C9–Ru(s)": [2.33], "C14–Ru(s)": [2.29], "O16–Ru(s)": [1.98], "O17–Ru(s)": [1.98, 2.04]}, "own_bonds_Å": {"C1–C2": 1.45, "C2–C3": 1.5, "C2–C7": 1.42, "C7–C9": 1.46, "C9–C10": 1.51, "C9–C14": 1.43, "C14–O16": 1.34, "H8–O17": 1.18}, "bader_charge_e": -1.71, "bader_charges_e": {"C1": -0.57, "C2": 0.01, "C3": 0.02, "C7": -0.3, "C9": -0.07, "C10": 0.03, "C14": 0.5, "O16": -1.02, "O17": -0.93}, "work_function_eV": {"clean": 5.2, "with_it": 4.48}, "d_band_centre_of_the_bonded_atoms_when_clean_eV": -1.38, "largest_move_of_a_slab_atom_Å": 0.16, "wavenumbers_cm-1": "1250i 14 88 114 132 151 168 216 228 265 271 280 323 368 381 406 434 474 514 543 548 604 645 762 807 916 951 970 988 997 1059 1113 1170 1207 1250 1317 1333 1341 1356 1386 1408 1419 1425 1427 2904 2921 2966 2967 2999 3001 3050", "structure_Å": "C1 0.00 0.00 0.92; C2 0.86 0.42 2.01; C3 1.18 -0.44 3.20; H4 0.39 -0.27 3.95; H5 2.15 -0.17 3.64; H6 1.17 -1.50 2.94; C7 1.31 1.75 1.79; H8 0.07 2.50 1.74; C9 2.53 2.44 2.22; C10 2.42 3.69 3.06; H11 1.66 4.38 2.65; H12 2.11 3.42 4.08; H13 3.38 4.22 3.11; C14 3.78 1.75 2.16; H15 4.66 2.22 2.63; O16 3.87 0.42 1.99; O17 -1.04 2.79 1.49; Ru(s) 1.31 -1.31 -0.25; Ru(s) 1.26 1.40 -0.28; Ru(s) -1.42 1.35 0.08; Ru(s) -1.34 -1.36 0.07; Ru(s) 3.51 2.78 0.13; Ru(s) 3.62 -0.01 0.07; Ru(s) -1.39 4.15 0.09"}}, "run_times": ["a search for a fragment's poses with the learned potential PET-MAD (72 atoms): 406 s on 16 vCPUs (AMD EPYC).", "a search for a step's saddles with the learned potential PET-MAD (73 atoms): 1,400 s on 16 vCPUs (Intel Xeon).", "rev-vdW-DF2 search for a saddle and its ends in our DFT code, with the learned potential PET-MAD choosing the steps, 2 runs (73 atoms): 899 to 1,259 s each on 16 vCPUs (Intel Xeon).", "rev-vdW-DF2 relaxation of a slab in our DFT code (56 atoms): 27 s on 16 vCPUs (AMD EPYC).", "rev-vdW-DF2 single point on a slab in our DFT code, with a search for lower electronic states, 3 runs (56 to 73 atoms): 19 to 962 s each on 16 vCPUs (AMD EPYC, Intel Xeon).", "r²SCAN+rVV10 single point on a slab in our DFT code, with a search for lower electronic states, 2 runs (56 to 73 atoms): 107 to 153 s each on 16 vCPUs (AMD EPYC).", "optB88-vdW single point on a slab in our DFT code, with a search for lower electronic states, 2 runs (56 to 73 atoms): 59 to 68 s each on 16 vCPUs (Intel Xeon).", "RPBE single point on a slab in our DFT code, with a search for lower electronic states, 2 runs (56 to 73 atoms): 26 to 29 s each on 16 vCPUs (AMD EPYC).", "searches for saddles and their ends with a learned potential, and not DFT (73 atoms): 19 s on one shared H100.", "rev-vdW-DF2 force constants of an adsorbate by finite differences in our DFT code, 3 runs (73 atoms): 400 to 1,967 s each on 16 vCPUs (AMD EPYC, Intel Xeon)."]}